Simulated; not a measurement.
{"formula": "Sr2Pd4AgIn3", "space_group": "P-4m2", "property": "electric field gradients and quadrupole couplings", "method": {"name": "r²SCAN", "program": "our DFT code", "known_error": "In our tests on 74 crystals, 83 quadrupole couplings of various elements lay typically 10% from the measured ones, and within 25% four times in five, though small ones can be far off."}, "notes": ["The gradients are for atoms at rest. Vzz is the tensor's principal value of largest size. A coupling is the size of eQVzz/h, for the isotope's tabulated quadrupole moment Q (Stone, IAEA, INDC(NDS)-0833, 2021). A site's number counts its element's sites in the structure's order.", "Spin–orbit coupling is left out, which can move the gradients at and beside In. In our tests it moved some heavy elements' by next to nothing, and Bi's in Bi₂Se₃ by over half."], "caution": "Some of these results are doubtful; see the notes after them.", "structure": {"cell": {"a": 4.618, "c": 10.809}, "sites": [["Sr", "2g", 0, 0.5, 0.2484], ["Pd", "1a", 0, 0, 0], ["Pd", "1b", 0.5, 0.5, 0], ["Pd", "2g", 0, 0.5, 0.6345], ["Ag", "1c", 0.5, 0.5, 0.5], ["In", "1d", 0, 0, 0.5], ["In", "2g", 0, 0.5, 0.8777]], "relaxed_in": "r²SCAN", "starting_structure": "a calculated one from the Alexandria database"}, "values": {"sites": {"Sr": {"Vzz_1e21_V_per_m2": -0.95, "asymmetry": 0.8, "isotope": "87Sr", "quadrupole_coupling_size_MHz": 6.98, "highest_NQR_line_MHz": 1.1}, "Pd1": {"Vzz_1e21_V_per_m2": 5.17, "asymmetry": 0.0, "isotope": "105Pd", "quadrupole_coupling_size_MHz": 82.4, "highest_NQR_line_MHz": 24.7}, "Pd2": {"Vzz_1e21_V_per_m2": 5.57, "asymmetry": 0.0, "isotope": "105Pd", "quadrupole_coupling_size_MHz": 88.8, "highest_NQR_line_MHz": 26.6}, "Pd3": {"Vzz_1e21_V_per_m2": 2.66, "asymmetry": 0.87, "isotope": "105Pd", "quadrupole_coupling_size_MHz": 42.5, "highest_NQR_line_MHz": 11.5}, "Ag": {"Vzz_1e21_V_per_m2": 3.86, "asymmetry": 0.0}, "In1": {"Vzz_1e21_V_per_m2": -0.35, "asymmetry": 0.0, "Vzz_axis": "along c", "isotope": "115In", "quadrupole_coupling_size_MHz": 6.52, "highest_NQR_line_MHz": 1.09}, "In2": {"Vzz_1e21_V_per_m2": -6.11, "asymmetry": 0.05, "Vzz_axis": "along c (towards a neighbouring Pd)", "isotope": "115In", "quadrupole_coupling_size_MHz": 114, "highest_NQR_line_MHz": 19.0}}}, "ground_state": {"method": "r²SCAN", "program": "our DFT code", "energy_above_hull_meV_per_atom": 59, "magnetic_order": "none"}, "notes_on_the_results": {"notes": ["At In1, a coarser mesh of k-points changes the gradient by 12%.", "By Löwdin's projections, In1's p orbital along the axis of Vzz holds 0.72 electrons, and the two across it 0.73 each on average; In2's p orbital along the axis of Vzz holds 0.77 electrons, and the two across it 0.70 each on average. These counts move charge from anions to cations, so they compare only between sites with like neighbours, and to about 0.03 electron. In our tests an imbalance of under 0.2 electron followed the gradient poorly.", "The gradient at Pd1, Pd2 and Pd3 is what is left of large parts that cancel. In our repeats of gradients over 0.3 × 10²¹ V/m² that passed our other checks, our DFT code's and VASP's sizes differed by over a quarter at 3 of 36 sites of Pd and 12 of 55 of Pt.", "At Sr, Pd1, Pd2, Pd3 and Ag, a coarser mesh of k-points may change the gradient by up to a quarter, or by 0.04 × 10²¹ V/m² where it is small.", "Where the asymmetry is near 1, Vzz's sign and axis say little."]}, "run_times": {"this_property": ["Our DFT code, r²SCAN single point with electric field gradients (10 atoms, 1,690 k-points): 35 s on 16 vCPUs (Intel Xeon).", "Our DFT code, r²SCAN single point with electric field gradients (10 atoms, 784 k-points): 76 s on 4 vCPUs (Intel Xeon).", "Our DFT code, r²SCAN single point (10 atoms, 384 k-points): 64 s on 4 vCPUs (Intel Xeon).", "Together these used 19 vCPU-minutes."]}}